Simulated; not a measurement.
{"formula": "Cs2Sc2HfS6", "space_group": "C2/m", "property": "band gap", "method": {"name": "HSE06, without phonons or spin–orbit coupling, but for the values that name the coupling", "program": "dft", "known_error": "In our tests on 150 semiconductors to which it gave 1 to 4 eV, HSE06 missed the measured gap by 0.3 eV on average, and was up to about 1 eV too narrow in ionic ones."}, "notes": ["The change that spin–orbit coupling makes to the gap is from HSE06 made self-consistent with it.", "In our tests on 16 gaps under 4 eV, HSE06 with the coupling was 0.2 eV narrower than measured on average, and it can be 1 eV narrower in an ionic crystal.", "Coordinates of k are in the reciprocal axes of the conventional cell."], "values": {"band_gap_eV": 2.58, "gap_type": "indirect", "valence_top_at": "Γ", "conduction_bottom_at": "zone-boundary point k = (0, 1, 0)", "least_direct_gap_eV": 3.17, "least_direct_gap_at": "zone-boundary point k = (0, 1, 0)", "band_gap_with_spin_orbit_eV": 2.53, "least_direct_gap_with_spin_orbit_eV": 3.16}, "structure": {"cell": {"a": 6.49, "b": 11.24, "c": 8.429, "beta": 105.15}, "sites": [["Cs", "4g", 0, 0.1673, 0], ["Sc", "4h", 0, 0.3331, 0.5], ["Hf", "2c", 0, 0, 0.5], ["S", "4i", 0.2709, 0, 0.3271], ["S", "8j", 0.2239, 0.1635, 0.6734]], "relaxed_in": "r²SCAN+rVV10", "starting_structure": "a calculated one from the Alexandria database"}, "ground_state": {"method": "r²SCAN+rVV10", "program": "dft", "energy_above_hull_meV_per_atom": 0, "band_gap_eV": 1.95, "band_gap_with_spin_orbit_eV": 1.91, "magnetic_order": "none"}, "run_times": {"this_property": ["HSE06 single point with band energies (11 atoms, 30 k-points, bands at 6 k-points): 11 s on 16 vCPUs (AMD EPYC).", "HSE06 single point (11 atoms, 12 k-points): 8 s on 16 vCPUs (Intel Xeon).", "HSE06+SOC single point (11 atoms, 12 k-points): 27 s on 16 vCPUs (AMD EPYC).", "Together these used 12 vCPU-minutes."]}}